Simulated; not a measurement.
{"formula": "MgIr2Ga", "space_group": "P4/mmm", "property": "plasma frequency and Fermi velocity", "method": {"name": "r²SCAN", "program": "The DFT code and BoltzTraP2 26.3.1", "known_error": "In our tests on 28 metals, its plasma frequencies missed the measured ones by 13% in the median and were mostly too high, most of all in the magnets Fe and FeSn, at 1.7 and 2.6 times the measured."}, "notes": ["BoltzTraP2 interpolated the bands from 792 irreducible k-points. The sums over the Fermi surface are at 300 K, without spin–orbit coupling. The plasma frequency is Drude's, unscreened. All electrons are taken to have one mean free path λ, which isn't calculated. Correlations that make electrons heavier are left out."], "values": {"plasma_frequency_eV": 6.76, "rms_fermi_velocity_1e5_m_per_s": 10.5, "resistivity_times_mean_free_path_1e-16_ohm_m2": 11.5, "lowest_plasma_frequency_eV": 6.33, "highest_plasma_frequency_eV": 6.96, "resistivity_times_mean_free_path_along_best_axis_1e-16_ohm_m2": 10.8, "resistivity_times_mean_free_path_along_worst_axis_1e-16_ohm_m2": 13.1}, "structure": {"cell": {"a": 3.046, "c": 6.124}, "sites": [["Mg", "1a", 0, 0, 0], ["Ir", "2h", 0.5, 0.5, 0.2636], ["Ga", "1b", 0, 0, 0.5]], "relaxed_in": "r²SCAN", "starting_structure": "a calculated one from the Open Quantum Materials Database"}, "ground_state": {"method": "r²SCAN", "program": "dft", "energy_above_hull_meV_per_atom": 8, "magnetic_order": "none"}, "notes_on_the_results": {"notes": ["The plasma frequency is 6.96 eV in the ab plane and 6.33 along c, with a root mean square of 6.76. On their own k-mesh, these sums have 0.23 states per eV and atom at the Fermi level.", "The resistivity times λ is 10.8 × 10⁻¹⁶ Ω m² in the ab plane and 13.1 along c, with a harmonic mean of 11.5.", "The remaining notes are on the crystal's structure and ground state.", "The crystal lies 8 meV per atom above another structure of this formula, one from the Materials Project in space group Fm-3m."]}, "run_times": {"this_property": ["r²SCAN single point with band energies, 5 runs (4 atoms, 810 k-points): from 9 s (bands at 324 k-points) to 14 s (bands at 126 k-points) on 4 vCPUs, summing to 56 s.", "BoltzTraP2, band interpolation and Boltzmann transport, 3 runs (4 atoms, 5 bands): from 10 s (324 irreducible k-points) to 17 s (792 irreducible k-points) on 4 vCPUs (AMD EPYC), summing to 38 s.", "Together these used 6.3 vCPU-minutes."]}}